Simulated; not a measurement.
{"formula": "La2Ta3O8S2", "space_group": "Pnnm", "property": "point defect", "of": {"defect": "F on O's site", "site": ["O", "8h", 0.2129, 0.7226, 0.25]}, "method": {"name": "r²SCAN supercell at one k-point, searched from several starting structures in PBEsol, corrected for its size, and set against HSE06's band edges", "program": "VASP 6.6.1, with our DFT code for the band edges and the permittivity, and pydefect 0.10.1 for the correction"}, "notes": ["Charges from +1 to −1 were calculated, in a supercell of 120 atoms whose images lie 12.5 Å apart. There, at one mean-value k-point, away from Γ, VASP relaxed eleven defect structures with PBEsol, and then, with r²SCAN, the best at each charge that the defect held. A relaxation stops, often at its first step in the second functional, once it is predicted to gain under 4 meV more in the first or 8 meV in the second, and that gain is counted. One that runs out of steps may have up to 50 meV left. The size correction (after Kumagai and Oba) uses a static permittivity of 17 to 29 by axis. Of three sites it is on the one that is lowest at a charge of +1, by 0.00 and 0.27 eV in PBEsol. Its other charges were started only there, and on another site its levels may differ. Of the five sites that O has, only three were calculated.", "F₂ and O₂ are taken as no richer than at 1000 K and 1 bar, and all else is at 0 K.", "Only the nearest neighbours are listed, so longer bonds may be left out.", "The remaining notes are on the crystal's structure and ground state.", "The gap in r²SCAN is typically 20 to 30% too narrow, by our tests."], "caution": "Some of these results are doubtful; see the notes after them.", "structure": {"cell": {"a": 9.893, "b": 11.83, "c": 7.657}, "sites": [["La", "4g", 0.2055, 0.3353, 0], ["La", "4g", 0.2713, 0.8449, 0], ["Ta", "4e", 0, 0, 0.287], ["Ta", "8h", 0.1365, 0.5809, 0.2502], ["O", "4g", 0.1332, 0.554, 0], ["O", "4g", 0.3493, 0.0498, 0], ["O", "8h", 0.0558, 0.3976, 0.2559], ["O", "8h", 0.1969, 0.9756, 0.2656], ["O", "8h", 0.2129, 0.7226, 0.25], ["S", "4g", 0.0195, 0.1327, 0], ["S", "4g", 0.4822, 0.6536, 0]], "relaxed_in": "r²SCAN", "starting_structure": "a calculated one from the Materials Project"}, "values": {"host_band_gap_eV": 1.8, "stable_charges": [1, 0], "further_charges_may_be_stable": true, "transition_levels": [{"charges": "+1/0", "above_valence_band_eV": 1.04, "below_conduction_band_eV": 0.76, "kind": "electron localised at the defect"}], "formation_energy_with_fermi_level_at_valence_band_top_eV": {"+1": 0.17, "0": 1.21}, "formation_energy_with_fermi_level_in_mid_gap_eV": 1.07, "growth_for_these_energies": {"favours_the_defect": "most", "chemical_potentials_from_elements_at_0_K_eV": {"F": -4.71, "O": -4.29}, "in_equilibrium_with": ["solid LaTa₃O₉ (structure by analogy)", "solid LaF₃ from the Materials Project", "solid Ta₂S₃ (structure by analogy)", "solid Ta₃S₂ from the Materials Project"]}, "unpaired_electrons": {"+1": 0, "0": 1}, "capture_of_a_carrier": {"charge_before": 0, "captures": "hole", "zero_phonon_line_eV": 1.05, "relaxation_energy_eV": 0.53, "mean_phonon_energy_meV": 86, "huang_rhys_factor": 6.2, "classical_barrier_to_nonradiative_capture_eV": 0.12, "emission_peak_if_radiative_eV": null, "emission_width_at_300_K_eV": null}}, "ground_state": {"method": "r²SCAN", "program": "our DFT code", "energy_above_hull_meV_per_atom": 0, "magnetic_order": "none"}, "notes_on_the_results": {"notes": ["Aligned by the mean electrostatic potential, HSE06's valence-band top lies 0.32 eV below r²SCAN's, and its conduction-band bottom 0.32 eV above r²SCAN's, whose gap is 1.16 eV with the supercell's settings. These values leave out spin–orbit coupling, which narrows the ground state's gap by 0.02 eV. Unless it is said below, a deep level stays put while those edges move, so its depth changes by that edge's shift.", "At the level (+1/0) the electron is localised on a single Ta (one with 1 F, 5 O and 1 Ta neighbours). Its energy is taken from the orbital that it fills, in the distorted cell with that orbital empty, since r²SCAN would spread it out, and moves with the conduction-band bottom from r²SCAN to HSE06. It isn't known whether the defect can turn negative, since no starting structure put a second electron into the first one's distortion.", "At a charge of +1, it has 1 Ta at 2.02 Å, where O had 1 Ta at 1.84 Å. At a charge of 0 the defect has the localised electron. 55% of its orbital is on one Ta, with 14% in all on two more Ta nearby. The first Ta's 5 bonds to O, of 1.89 to 2.07 Å, lengthen by between 0.00 and 0.04 Å, its bond to F, of 2.02 Å, lengthens by 0.04 Å, and its bond to Ta, of 3.20 Å, hardly changes.", "At a charge of 0 the defect can capture a hole from the valence-band top, which frees 1.05 eV. The atoms then move, by 1.7 amu^½ Å in mass-weighted distance, and give 0.53 eV to phonons, so the emission peaks at 0.51 eV. Of that relaxation, 0.20 eV is the correction for the cell's size, mostly for the ions' polarisation beyond it. The motion and its forces are only those within the cell. By the forces that set off that motion, the phonons' mean energy is 86 meV, and so the Huang–Rhys factor is 6.2. That makes the band 0.50 eV wide at half its height in the cold, and 0.52 eV at 300 K. The two states' parabolas cross 0.12 eV up, which is the classical barrier to capture without light. Any error in HSE06's gap passes into these energies. Stiff modes rule the phonons' mean energy, so the Huang–Rhys factor is a lower bound. By these energies so much of what the capture frees goes to phonons that it would hardly give light, so its peak and width are only for information. The hole is taken from its band's edge, though by this method it first traps itself in this crystal, by at least 0.54 eV, which would lower the zero-phonon line by as much. In our tests in GaN, this method's emission peaks were 0.15 to 0.9 eV too low.", "At a charge of −1 the extra electrons spread widely from each of the search's usual starting structures that settled in PBEsol, whose conduction band lies too low. So three distorted starting structures were relaxed again at a k-point where that band lies 0.06 eV higher. None gave a settled structure with those electrons localised in the gap. A DX centre isn't ruled out.", "By this method an electron also traps itself in the perfect crystal, by at least 0.30 eV, so no more than the rest of its depth binds it to the defect."], "on_the_method": {"known_error": "Twenty donors' levels were 0.15 eV from measured ones on average, but the seven deeper than 0.1 eV were 0.4 off and the worst 1.4; formation energies were 0.5 eV off for Schottky and Frenkel pairs, nearly all in halides, and a like calculation of neutral oxygen vacancies was 0.8 eV off."}}, "run_times": {"this_property": ["Our DFT code, r²SCAN single point (60 atoms, 12 k-points): 35 s on 4 vCPUs (AMD EPYC).", "Our DFT code, HSE06 single point with band energies (60 atoms, 12 k-points, bands at 2 k-points): 12 min on 32 vCPUs (AMD EPYC).", "Our DFT code, r²SCAN single point with band energies (60 atoms, 24 k-points, bands at 4 k-points): 19 s on 16 vCPUs (AMD EPYC).", "Our DFT code, r²SCAN DFPT Γ-point phonons, permittivity and Born charges with their ground state (60 atoms, 24 k-points, further k-points of its own for the field's response): 13 min on 16 vCPUs (Intel Xeon).", "pydefect, finite-size charge corrections, 17 runs: 2 to 4 s each on 4 vCPUs, summing to 49 s.", "Its runs, timed or not, include those on the perfect crystal, and any on an element, but not those behind its hull of competing phases."]}}